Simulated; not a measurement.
{"formula": "DyNiBi", "space_group": "F-43m", "property": "Pockels effect", "method": {"name": "r²SCAN perturbation theory for χ⁽²⁾, the Raman tensors, the Born charges and the vibrations at Γ, in a clamped cell at 0 K and at low optical frequency", "program": "Our DFT code, with our own scripts for combining those by Veithen, Gonze and Ghosez's formula", "known_error": "In our tests on three crystals whose gaps in r²SCAN are under 1.5 eV, CdSe's r was 0.9 times the measured one, GaAs's 1.4 times, and CuCl's had the wrong sign."}, "notes": ["r is in Voigt's notation, with x, y and z along a, b and c. Symmetry gives the entries that aren't listed, and all change sign in the inverted crystal.", "Each largest value is over all polarisations of the light and directions of the field. The field's sense, which isn't given, is the one that makes r positive, and its parts' signs follow that.", "A field E changes the refractive index n by −n³rE/2.", "A direction in square brackets is a lattice vector's.", "If spin–orbit coupling, which this response leaves out, makes the real gap narrower than r²SCAN's is without it, the electrons' response is probably larger, and if it closes or inverts the gap these values don't hold.", "The remaining notes are on the crystal's structure and ground state.", "Dy is calculated as trivalent, with its 4f electrons held in the core, so their moment and levels are left out. Its PAW file is pslibrary's, regenerated with an added f projector that was set by agreement with VASP.", "Without spin–orbit coupling, the gap in r²SCAN of a compound of Pb, Bi or Po can be far wider than the real one, as it is in PbTe and Bi₂Te₃.", "The ground state's values with spin–orbit coupling are our DFT code's without it, plus the changes that VASP finds in r²SCAN, since our DFT code can't add it with our PAW files that hold 4f electrons in the core."], "caution": "The crystal's structure or ground state is in some doubt; see the notes after the results.", "structure": {"cell": {"a": 6.428}, "sites": [["Dy", "4a", 0, 0, 0], ["Ni", "4c", 0.25, 0.25, 0.25], ["Bi", "4b", 0.5, 0.5, 0.5]], "relaxed_in": "r²SCAN", "starting_structure": "a calculated one from the Materials Project"}, "values": {"largest_r_pm_per_V": 8.87, "largest_n3r_pm_per_V": 782, "largest_n3r_over_the_permittivity_along_the_field_pm_per_V": 34.5, "of_the_largest_r": {"light_polarised": "along [111]", "field": "along [111]", "electrons_part_pm_per_V": 9.74, "ions_part_pm_per_V": -0.87, "clamped_permittivity_along_the_field": 22.6, "vibrations_that_give_most": [{"frequency_cm-1": 166, "part_pm_per_V": -1.1, "kinetic_energy": "84% on Ni and 14% on Dy"}, {"frequency_cm-1": 135, "part_pm_per_V": 0.23, "kinetic_energy": "49% on Bi and 48% on Dy"}]}, "r_pm_per_V": {"r41": 7.69}, "electrons_parts_pm_per_V": {"r41": 8.44}, "ions_parts_pm_per_V": {"r41": -0.75}, "refractive_index": 4.449}, "ground_state": {"method": "r²SCAN", "program": "our DFT code", "energy_above_hull_meV_per_atom": 0, "magnetic_order_without_4f_moments": "none"}, "notes_on_the_results": {"notes": ["The electrons' response keeps r²SCAN's own gap, which is about 0.3 eV on its k-mesh, though a mesh can miss the band edges. The cell is clamped, as above its acoustic resonances, so the part that a piezoelectric strain adds is left out.", "The product n³r is largest for about the same light and field as r.", "The ratio of n³r to the clamped permittivity along the field is largest for about the same light and field as r.", "The tests that give the known error had no compound of Dy or Bi.", "The remaining notes are on the crystal's structure and ground state.", "The ground state's band edges weren't searched for again with spin–orbit coupling, so its gap with that may be too wide."]}, "run_times": {"this_property": ["Our DFT code, r²SCAN DFPT Raman tensors and χ⁽²⁾ with their ground state (3 atoms, 5×5×5 k-mesh, 8×8×8 non-uniform k-mesh for the field's response in a reduced basis): 95 s on 16 vCPUs (AMD EPYC).", "Our DFT code, r²SCAN DFPT Γ-point phonons, permittivity and Born charges with their ground state (3 atoms, 7×7×7 k-mesh, 10×10×10 non-uniform k-mesh for the field's response in a reduced basis): 2.0 min on 4 vCPUs (AMD EPYC).", "Together these used 34 vCPU-minutes."]}}